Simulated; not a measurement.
{"formula": "Ba2CaPbSe4", "space_group": "P2/m", "property": "relaxed structure and formation energy", "method": {"name": "r²SCAN+rVV10", "program": "dft"}, "notes": ["A learned potential took the relaxation's first steps, and DFT finished it. No distortion of lower symmetry was looked for, except any that an order of spins or orbitals brings, so the crystal may be unstable against one.", "The values with spin–orbit coupling rest on a further run, with no atom moved. All the others leave it out. In our tests on four compounds of Pb, formation energies lay 0.12 eV per atom below measured enthalpies on average without the coupling, and 0.03 below with it.", "The hull is built from a list of measured and predicted phases of these elements, in the same method. Most of those were relaxed by a learned potential and then loosely by DFT, which in a few left the potential's cell as it was.", "Without spin–orbit coupling, which lowers free atoms of Tl, Pb, Bi and Po, the cohesive energy is too high.", "A label such as Ba1 counts that element's sites, in the structure's order.", "The formation energy is relative to bcc Ba, fcc Ca, fcc Pb and trigonal Se.", "Our list of phases has no other structure of this formula, so none was compared.", "The gap in r²SCAN+rVV10 is typically 20 to 30% too narrow, by our tests.", "With spin–orbit coupling a gap in r²SCAN+rVV10 is usually too narrow, so it needn't be nearer the real one than the gap without."], "values": {"formation_energy_eV_per_atom": -1.916, "energy_above_hull_meV_per_atom": 33, "cohesive_energy_eV_per_atom": 4.49, "band_gap_eV": 2.23, "gap_is_direct": false, "least_direct_gap_eV": 2.57, "density_g_per_cm3": 5.5, "volume_Å3_per_atom": 31.59, "magnetic_order": "none", "formation_energy_with_spin_orbit_eV_per_atom": -1.886, "band_gap_with_spin_orbit_eV": 2.11, "least_direct_gap_with_spin_orbit_eV": 2.2, "dimensions_of_bonding": 3, "is_polar": false, "nearest_neighbours_Å": {"Ca–Se": 3.04, "Pb–Se": 3.11, "Ba–Se": 3.22}, "neighbours": {"Ba1": "6 Se at 3.22 Å [BaSe₆ octahedron, angles 86 to 94°]", "Ba2": "6 Se at 3.28 Å [BaSe₆ octahedron, angles 86 to 94°]", "Ca": "6 Se (2 at 3.04 and 4 at 3.05 Å) [CaSe₆ octahedron, angles 86 to 94°]", "Pb": "6 Se at 3.11 Å [PbSe₆ octahedron, angles 85 to 95°]", "Se1": "2 Ca at 3.05 Å, 1 Pb at 3.11 Å and 3 Ba (1 at 3.22 and 2 at 3.28 Å)", "Se2": "1 Ca at 3.04 Å, 2 Pb at 3.11 Å and 3 Ba (2 at 3.22 and 1 at 3.28 Å)"}, "lowest_mixture_of_other_formulas": [{"formula": "BaSe", "space_group": "Fm-3m", "share_of_atoms": 0.5, "formation_energy_eV_per_atom": -2.395, "structure_is_from": "the Materials Project"}, {"formula": "CaSe", "space_group": "Fm-3m", "share_of_atoms": 0.25, "formation_energy_eV_per_atom": -2.337, "structure_is_from": "the Materials Project"}, {"formula": "PbSe", "space_group": "Fm-3m", "share_of_atoms": 0.25, "formation_energy_eV_per_atom": -0.669, "structure_is_from": "the Materials Project"}], "energy_above_that_mixture_meV_per_atom": 33}, "structure": {"cell": {"a": 7.716, "b": 4.467, "c": 7.774, "beta": 109.41}, "sites": [["Ba", "1a", 0, 0, 0], ["Ba", "1f", 0, 0.5, 0.5], ["Ca", "1e", 0.5, 0.5, 0], ["Pb", "1g", 0.5, 0, 0.5], ["Se", "2m", 0.2725, 0, 0.7634], ["Se", "2n", 0.2689, 0.5, 0.2498]], "relaxed_in": "r²SCAN+rVV10", "before_relaxation": {"source": "a calculated one from the Alexandria database", "space_group": "P2/m", "cell": {"a": 7.796, "b": 4.521, "c": 7.858, "beta": 109.46}, "sites": [["Ba", "1a", 0, 0, 0], ["Ba", "1f", 0, 0.5, 0.5], ["Ca", "1e", 0.5, 0.5, 0], ["Pb", "1g", 0.5, 0, 0.5], ["Se", "2m", 0.2727, 0, 0.7633], ["Se", "2n", 0.2688, 0.5, 0.2493]]}}, "notes_on_the_results": {"notes": ["Through its 6 Se, Ba1 shares edges with 6 Ba, 4 Ca and 2 Pb, and corners with 6 Pb. Through its 6 Se, Ba2 shares edges with 6 Ba, 2 Ca and 4 Pb, and corners with 6 Ca. Through its 6 Se, Ca shares edges with 6 Ba, 2 Ca and 4 Pb, and corners with 6 Ba. Through its 6 Se, Pb shares edges with 6 Ba, 4 Ca and 2 Pb, and corners with 6 Ba.", "No moments survive from a start with parallel spins.", "The band gap is indirect, from the zone-boundary point k = (0, 0, 0.5) to Γ. The least direct gap lies at the zone-boundary point k = (0.5, 0, 0). Here k is in the reciprocal axes of the conventional cell."], "on_the_method": {"known_error": "On compounds with a large volume per atom in our tests, it missed measured formation enthalpies by 0.06 eV per atom and volumes by 1.7% on average. Its competing phases and elements may have used any of our builds. Put on one zero, their energies agreed within 0.13 meV per atom in nine of ten, but about one magnetic run in fifty ended in another state."}}, "run_times": {"relaxation_and_ground_state": ["The learned potential PET-MAD, first guess at the structure, which DFT may not use (8 atoms): 9 s on 4 vCPUs (AMD EPYC).", "r²SCAN+rVV10 single point, 3 runs (8 atoms): from 9 s (32 k-points) to 20 s (36 k-points, spin-polarised) on 4 vCPUs (Intel Xeon), summing to 46 s.", "r²SCAN+rVV10 relaxation (8 atoms, 36 k-points, 5 steps): 18 s on 4 vCPUs (Intel Xeon).", "r²SCAN+rVV10 single point with band energies, 2 runs (8 atoms, 36 k-points): 6 s (bands at 67 k-points) and 10 s (bands at 95 k-points) on 16 vCPUs (Intel Xeon).", "r²SCAN+rVV10+SOC single point with band energies, 2 runs (8 atoms, 32 k-points): 10 s (bands at 11 k-points) and 10 s (with a search for the band edges over many further k-points) on 16 vCPUs (Intel Xeon).", "Together these used 14 vCPU-minutes."]}}